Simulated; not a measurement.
{"formula": "Eu2P3N7", "space_group": "P-42_1m", "property": "plasma frequency and Fermi velocity", "method": {"name": "r²SCAN", "program": "The DFT code and BoltzTraP2 26.3.1", "known_error": "In our tests on 28 metals, its plasma frequencies missed the measured ones by 13% in the median and were mostly too high, most of all in the magnets Fe and FeSn, at 1.7 and 2.6 times the measured."}, "notes": ["BoltzTraP2 interpolated the bands from 195 irreducible k-points. The sums over the Fermi surface are at 300 K, without spin–orbit coupling. The plasma frequency is Drude's, unscreened. All electrons are taken to have one mean free path λ, which isn't calculated. Correlations that make electrons heavier are left out.", "r²SCAN puts europium's filled 4f states too high, so the real crystal may be a semiconductor, with no Fermi surface.", "These are the figures of the magnetic order that is given, and can change much with that order.", "The remaining notes are on the crystal's structure and ground state.", "r²SCAN can make the volume of a compound of divalent Eu 5% too small. It also binds trivalent Eu too weakly, by about 0.6 eV for each Eu atom beyond its usual error, in our test against measurement.", "r²SCAN can choose the wrong magnetic order in a metal."], "caution": "Some of these results are doubtful; see the notes after them.", "values": {"plasma_frequency_eV": 0.49, "rms_fermi_velocity_1e5_m_per_s": 0.98, "resistivity_times_mean_free_path_1e-16_ohm_m2": 231, "lowest_plasma_frequency_eV": 0.44, "highest_plasma_frequency_eV": 0.58, "resistivity_times_mean_free_path_along_best_axis_1e-16_ohm_m2": 190, "resistivity_times_mean_free_path_along_worst_axis_1e-16_ohm_m2": 259, "spin_polarisation_of_current_percent": 100}, "structure": {"cell": {"a": 7.412, "c": 5.162}, "sites": [["Eu", "4e", 0.1628, 0.6628, 0.4895], ["P", "2a", 0, 0, 0], ["P", "4e", 0.3586, 0.8586, 0.0311], ["N", "2c", 0, 0.5, 0.8362], ["N", "4e", 0.3573, 0.8573, 0.7253], ["N", "8f", 0.083, 0.1644, 0.8199]], "relaxed_in": "r²SCAN", "starting_structure": "a guess, made by putting other elements into another crystal's structure, and relaxing or resizing it with learned potentials"}, "ground_state": {"method": "r²SCAN", "program": "dft", "energy_above_hull_meV_per_atom": 0, "magnetic_order": "ferromagnetic"}, "notes_on_the_results": {"notes": ["The plasma frequency is 0.44 eV in the ab plane and 0.58 along c, with a root mean square of 0.49.", "The resistivity times λ is 259 × 10⁻¹⁶ Ω m² in the ab plane and 190 along c, with a harmonic mean of 231.", "The mean plasma frequency is 0.49 eV for the majority spin and 0.00 eV for the minority spin, which add in squares. In these sums the two spins have 0.11 and 0.00 states per eV and atom. With one relaxation time, the current's spin polarisation is 100%, in favour of the majority spin.", "In this method it has few carriers, whose number rests on a slight overlap of the bands, so these figures are only rough.", "The remaining notes are on the crystal's structure and ground state.", "Its Eu has a moment of about 6 μB, which marks it as trivalent, or nearly so. The real trivalent ion has no moment in its ground state, since its orbital moment, which is left out here, cancels its spin. r²SCAN also puts its one empty majority-spin 4f level at or just above the Fermi level, which closes any real gap or makes it far too narrow.", "r²SCAN puts europium's filled 4f states too high, which often closes a gap, and then makes its magnetic order unreliable. In that functional the crystal's electrons nearly fill whole bands, so the real one may well be a semiconductor."]}, "run_times": {"this_property": ["r²SCAN single point with band energies, 5 runs (24 atoms, 300 k-points, spin-polarised): from 31 s (bands at 36 k-points) to 2.8 min (bands at 320 k-points) on 16 vCPUs (AMD EPYC), summing to 6.5 min.", "BoltzTraP2, band interpolation and Boltzmann transport, 3 runs (24 atoms, 10 bands): from 3 s (36 irreducible k-points) to 3 s (195 irreducible k-points) on 4 vCPUs (Intel Xeon), summing to 9 s.", "Together these used 1.7 vCPU-hours."]}}